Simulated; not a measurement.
{"formula": "Zn2MoO4(SeO3)", "space_group": "P2_1", "property": "elastic stiffness", "method": {"name": "r²SCAN, from the stresses under strains of about 1% with the atoms relaxed, at 0 K", "program": "dft", "known_error": "In our tests of r²SCAN on semiconductors and insulators without moments, the bulk modulus was typically 6% from the measured one (167 crystals), and the shear modulus 4%, mostly too high (57)."}, "notes": ["The constants are the independent ones, in Voigt's notation, with x along a and y in the plane of a and b.", "The first three moduli are a polycrystal's, as Hill's means of Reuss's and Voigt's bounds, and they give the sound speeds and the Debye temperature. The hydrostatic bulk modulus is a single crystal's, in the limit of zero pressure. The minimum conductivity is Cahill's estimate of what vibrations alone would carry in the same solid fully disordered, at high temperature, and isn't the crystal's.", "An elastically stable crystal can still have unstable vibrations.", "The remaining notes are on the crystal's structure and ground state.", "In a wide-gap oxide of Ti, V, Nb, Ta, Mo or W, the gap in r²SCAN is typically 0 to 15% below the measured edge of absorption, by our tests."], "values": {"bulk_modulus_GPa": 47.2, "shear_modulus_GPa": 21.3, "young_modulus_GPa": 55.6, "poisson_ratio": 0.3, "elastically_stable": true, "elastic_constants_GPa": {"C11": 116, "C12": 35.5, "C13": 46.2, "C22": 52.5, "C23": 31.8, "C33": 66.3, "C44": 27.0, "C55": 18.9, "C66": 27.5, "C15": 1.3, "C25": 3.1, "C35": 9.3, "C46": 0.4}, "density_g_per_cm3": 4.53, "hydrostatic_bulk_modulus_GPa": 43.0, "bulk_modulus_bounds_GPa": [43.0, 51.4], "shear_modulus_bounds_GPa": [19.9, 22.8], "universal_anisotropy_index": 0.93, "bulk_over_shear_modulus": 2.21, "young_moduli_along_x_y_z_GPa": [78.2, 35.1, 37.3], "linear_compressibilities_along_x_y_z_per_TPa": [1.08, 13.3, 8.86], "longitudinal_sound_speed_km_per_s": 4.08, "transverse_sound_speed_km_per_s": 2.17, "mean_sound_speed_km_per_s": 2.42, "debye_temperature_K": 300, "minimum_lattice_thermal_conductivity_W_per_m_K": 0.81}, "measured": ["Measured: density 4.545 g/cm³ (monoclinic, X-ray density)."], "structure": {"cell": {"a": 5.146, "b": 8.321, "c": 7.228, "beta": 98.66}, "sites": [["Zn", "2a", 0.0345, 0, 0.2726], ["Zn", "2a", 0.4394, 0.1767, 0.9853], ["Mo", "2a", 0.4272, 0.665, 0.4836], ["Se", "2a", 0.0391, 0.8783, 0.8854], ["O", "2a", 0.1664, 0.3426, 0.9512], ["O", "2a", 0.2043, 0.6993, 0.8799], ["O", "2a", 0.2206, 0.514, 0.5517], ["O", "2a", 0.2522, 0.846, 0.4498], ["O", "2a", 0.2594, 0.9773, 0.0489], ["O", "2a", 0.2946, 0.1869, 0.338], ["O", "2a", 0.478, 0.109, 0.7327]], "relaxed_in": "r²SCAN", "starting_structure": "a measured one from the Crystallography Open Database"}, "ground_state": {"method": "r²SCAN", "program": "dft", "energy_above_hull_meV_per_atom": 0, "magnetic_order": "none"}, "run_times": {"this_property": ["r²SCAN relaxation in a fixed cell for the elastic constants, 9 runs (22 atoms, 60 k-points): from 21 s (4 steps) to 55 s (6 steps) on 16 vCPUs (AMD EPYC), summing to 5.5 min."]}}